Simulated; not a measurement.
{"formula": "PbHfGe2O7", "space_group": "C2", "property": "band gap", "method": {"name": "HSE06, without phonons or spin–orbit coupling, but for the values that name the coupling", "program": "dft", "known_error": "In our tests on 56 compounds of Tl, Pb or Bi, HSE06 without spin–orbit coupling missed the measured gap by 0.5 eV on average, and was usually too wide."}, "notes": ["HSE06's band edges were sought on its k-mesh, at points where the ground state's bands lie at or near their edges, and where its own levels pointed to a narrower gap. So a place that symmetry doesn't fix is usually taken from those bands, and is only rough.", "The change that spin–orbit coupling makes to the gap is from HSE06 made self-consistent with it.", "In our tests on 16 gaps under 4 eV, HSE06 with the coupling was 0.2 eV narrower than measured on average, and it can be 1 eV narrower in an ionic crystal.", "Coordinates of k are in the reciprocal axes of the conventional cell."], "values": {"band_gap_eV": 4.81, "gap_type": "indirect", "valence_top_at": "near k = (0.45, 0.04, 0.29)", "conduction_bottom_at": "zone-boundary point k = (0, 0, 0.5)", "least_direct_gap_eV": 4.85, "least_direct_gap_at": "zone-boundary point k = (0, 0, 0.5)", "band_gap_with_spin_orbit_eV": 4.51, "least_direct_gap_with_spin_orbit_eV": 4.56}, "structure": {"cell": {"a": 7.247, "b": 8.8, "c": 4.863, "beta": 100.04}, "sites": [["Pb", "2a", 0, 0, 0], ["Hf", "2a", 0, 0.5949, 0], ["Ge", "4c", 0.2163, 0.2736, 0.4296], ["O", "2b", 0, 0.1994, 0.5], ["O", "4c", 0.1267, 0.7809, 0.2568], ["O", "4c", 0.1758, 0.4403, 0.2326], ["O", "4c", 0.2069, 0.6292, 0.77]], "relaxed_in": "r²SCAN", "starting_structure": "a calculated one from the Open Quantum Materials Database"}, "ground_state": {"method": "r²SCAN", "program": "dft", "energy_above_hull_meV_per_atom": 32, "band_gap_eV": 4.0, "band_gap_with_spin_orbit_eV": 3.71, "magnetic_order": "none"}, "run_times": {"this_property": ["HSE06 single point with band energies, 2 runs (11 atoms): 12 s (24 k-points, bands at 4 k-points) and 21 s (36 k-points, bands at 6 k-points) on 16 vCPUs (AMD EPYC).", "HSE06+SOC single point with band energies (11 atoms, 24 k-points, bands at 4 k-points): 2.1 min on 16 vCPUs (Intel Xeon).", "Together these used 42 vCPU-minutes."]}}